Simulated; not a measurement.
{"material": "amorphous HfSiO₄", "defect": "Ni in place of Hf", "method": "These results are calculated by density functional theory, in the hybrid HSE06 unless a key names another functional. The film is modelled by 6 periodic cells, with no surface, which were chosen from 8 for a low energy, a wide gap and few dangling bonds. First the learned potential PET-MAD-S 1.6 quenched them from the melt at about 70 K/ps, with springs to keep hot anions from pairing. r²SCAN then aged each by keeping whichever of over 100 local disturbances lowered it, and r²SCAN+rVV10 relaxed it to zero stress. Plain r²SCAN then relaxed its atoms once more. Each site is a random Hf atom of a cell. The film only relaxes about the defect, and isn't melted or annealed with it, so an impurity that was there during growth may be bonded otherwise. Our plane-wave PAW DFT code relaxed each charge at fixed volume and spin, first in r²SCAN (500 eV) from distorted starts and from the neighbouring charges' structures, and then in HSE06 (450 eV) from the best of those, at Γ. Spin–orbit coupling and zero-point motion are left out. Charged cells have Kumagai and Oba's correction, and vertical levels that of Gake et al., both in our own code, with the film's dielectric constants from perturbation theory in r²SCAN, at Γ in one to three of its cells.", "known_error": "In our tests, mostly on vacancies, H and main-group guests in oxides and nitrides, a site's thermodynamic level in HSE06 moved by 0.05 eV in VASP at the same structures (root mean square), by 0.2 in a cell four times as large, and by 0.2 with 60% more starts, which moved a mean of six sites by 0.1. Most hardly moved, and a few by 1 eV or more. Those starts moved HSE06's vertical levels by 0.4 eV, and formation energies in both HSE06 and r²SCAN by 0.2, apart from two sites in Si₃N₄. Where we compared them, HSE06's gaps of such cells lay from about 1.5 eV under measured ones (SiO₂ and AlN) to about 1 over (Nb₂O₅), so whether a level near an edge is in a real film's gap isn't settled.", "check_against_measurements": "In HSE06, eleven vertical levels in amorphous oxides were 0.9 eV from measured absorption, photoemission and detrapping energies (root mean square), which misses our bar of 0.6, though an absorption also has the attraction that these leave out. The error in a change was 1.2 eV, against 2.1 for predicting none. HSE06's thermodynamic levels in two silicate glasses failed against redox potentials in melts: under 80% of pairs were in order, and changes were worse than predicting none. A melt compensates each charge and these cells don't, and the errors follow the defect's charge, by about 1 eV for each unit.", "definitions": "A level is the Fermi level at which two relaxed charges are equal in energy, whatever barrier lies between them. A vertical level keeps the atoms of its first charge, and has no attraction between electron and hole. Each method's edges are its own highest filled and lowest empty levels of the same cell with nothing added. They can be tail states, and they and the film's own traps can lie on the miscoordinated atoms that a fast quench leaves. U is the level at which a charge gains an electron less that at which it loses one. It is given only at sites where every carrier is on or beside the defect, and the spin on the Ni changes in both steps with no bond between anions made or broken, so its mean needn't be the difference of the mean levels. A carrier counts as spread if under about half of it lies in a sphere of 15 atoms' volume. So small a cell can't hold a shallow, hydrogen-like state. A state with no unpaired electron is spin-restricted. Each method has its own state of each charge, which is the lowest that it found, except that one with a spread carrier has to be 0.7 eV lower to count, and one with a carrier trapped elsewhere 0.5 eV. Charges that weren't tried can be lower, as the film itself can trap further carriers. A bond is any contact within 0.45 Å of the covalent radii's sum that no third atom bridges at over 80°. Formation energies have the Fermi level at the method's own valence edge, and exchange atoms with fcc Ni and hcp Hf. They leave out what the glass itself gained, where undoing the defect shows a gain. If the Ni held all the change, its formal valence would be the charge plus 4. An atom's spin or share is that in its Voronoi cell.", "charges_tried": ["+1", "0", "−1", "−2", "−3"], "site": "1 of 6", "place_angstrom": [0.32, 1.63, 1.77], "bonds_of_the_Hf_that_was_there_in_r2scan": "O at 1.93, O at 2.07, O at 2.10, O at 2.14, O at 2.23, O at 2.38 Å", "the_host_cells_atoms_by_number_of_bonds_in_r2scan": {"Hf": {"5": 2, "6": 12, "7": 2, "8": 2}, "O": {"2": 36, "3": 31, "4": 5}, "Si": {"4": 17, "5": 1}}, "structure_before_relaxing_made_from_the_r2scan_host": {"lattice_angstrom": [[11.572, 0.355, 0.356], [0.357, 11.033, -0.283], [0.352, -0.285, 11.253]], "positions_angstrom": {"Hf1": [3.25, 3.2, 6.67], "Hf2": [8.77, 5.44, 6.01], "Hf3": [0.59, 6.2, 6.61], "Hf4": [2.67, 8.62, 6.15], "Hf5": [2.84, 6.57, 9.41], "Hf6": [0.67, 9.71, -0.12], "Hf7": [3.5, 2.41, 3.36], "Hf8": [6.57, 3.13, 6.55], "Hf9": [3.47, 0.75, 0.31], "Hf10": [0.49, 3.52, 4.79], "Hf11": [5.27, 6.72, 6.67], "Hf12": [10.59, 7.65, 10.1], "Hf13": [1.68, 0.74, 9.2], "Hf14": [11.48, 4.37, 10.07], "Hf15": [1.31, 0.48, 5.88], "Hf16": [6.05, 4.79, 9.26], "Hf17": [9.54, 1.51, 6.75], "O18": [0.95, 11.45, 3.17], "O19": [2.25, 2.2, 5.0], "O20": [1.36, 9.3, 1.7], "O21": [9.23, 7.22, 6.86], "O22": [10.44, 0.63, 1.52], "O23": [2.72, 4.37, 1.02], "O24": [3.57, 7.61, -0.39], "O25": [12.03, 2.6, 9.55], "O26": [6.79, 7.86, 6.3], "O27": [2.51, 6.87, 7.48], "O28": [1.27, 7.74, 10.05], "O29": [8.77, 8.81, 4.76], "O30": [7.35, 1.3, 6.93], "O31": [4.82, 6.25, 8.56], "O32": [0.79, 5.78, 1.98], "O33": [4.19, 7.6, 5.08], "O34": [7.98, 6.93, 1.69], "O35": [8.7, 7.55, 10.51], "O36": [-0.24, 2.93, 3.08], "O37": [8.14, 6.01, 4.29], "O38": [10.87, 5.4, 5.78], "O39": [4.35, 8.7, 7.47], "O40": [11.38, 2.32, 6.17], "O41": [5.96, 10.83, 7.88], "O42": [2.33, 1.64, 7.45], "O43": [4.88, 3.63, 7.69], "O44": [1.59, -0.82, 7.57], "O45": [10.54, 9.04, 8.75], "O46": [7.94, 2.31, 10.97], "O47": [0.63, 8.27, 6.69], "O48": [7.37, 4.51, 2.29], "O49": [1.61, 0.21, 11.35], "O50": [9.88, 5.38, 2.55], "O51": [4.13, 5.16, 5.46], "O52": [1.75, 9.58, 4.54], "O53": [8.53, -0.8, 2.84], "O54": [9.13, 0.39, 5.13], "O55": [3.86, 10.68, 9.33], "O56": [8.26, 9.83, 7.06], "O57": [7.31, 3.33, 8.68], "O58": [2.26, 4.65, 9.83], "O59": [8.8, 3.46, 6.42], "O60": [4.78, 4.02, 10.45], "O61": [3.35, 6.24, 2.9], "O62": [3.01, 2.12, 10.37], "O63": [1.59, 4.37, 6.51], "O64": [11.44, 6.11, 8.83], "O65": [4.05, 9.95, 0.64], "O66": [9.31, 1.62, 8.73], "O67": [11.15, 5.99, 11.46], "O68": [11.04, 9.53, 3.81], "O69": [12.18, 10.65, 9.55], "O70": [4.76, 1.98, 5.74], "O71": [7.08, 1.96, 2.25], "O72": [11.33, 11.1, 6.94], "O73": [7.05, 5.64, 10.69], "O74": [2.15, 4.15, 3.54], "O75": [9.59, 4.01, 9.84], "O76": [5.38, 1.24, 0.36], "O77": [3.33, -0.32, 5.83], "O78": [6.33, 10.63, 5.29], "O79": [10.3, 9.41, 0.4], "O80": [6.86, 3.3, 4.59], "O81": [6.02, 8.14, 0.68], "O82": [4.99, 3.48, 2.77], "O83": [5.7, 8.91, 9.7], "O84": [4.37, 0.65, 3.6], "O85": [2.46, 1.77, 1.84], "O86": [7.9, 0.17, 0.53], "O87": [1.85, 6.72, 5.0], "O88": [11.48, 3.96, 0.87], "O89": [6.81, 5.27, 6.91], "Si90": [6.59, 3.31, 3.01], "Si91": [7.07, 10.86, 6.71], "Si92": [3.26, 3.67, 10.72], "Si93": [2.26, 5.2, 2.3], "Si94": [9.12, -0.37, 1.41], "Si95": [0.91, 9.81, 3.16], "Si96": [11.12, 5.43, 1.56], "Si97": [4.96, 9.76, 8.54], "Si98": [8.31, 8.41, 6.26], "Si99": [9.52, 10.05, 4.04], "Si100": [4.74, 8.7, -0.11], "Si101": [7.26, 7.19, 0.26], "Si102": [11.75, 9.94, 8.05], "Si103": [6.94, 1.49, 0.7], "Si104": [8.58, 2.77, 9.56], "Si105": [3.35, 6.29, 4.53], "Si106": [4.61, 0.39, 5.17], "Si107": [8.31, 5.74, 2.7], "Ni108": [0.32, 1.63, 1.77]}}, "gap_in_hse06_ev": 5.88, "gap_in_r2scan_ev": 4.72, "levels": [{"charges": "+1/0", "above_valence_edge_in_hse06_ev": 2.2, "below_conduction_edge_in_hse06_ev": 3.67, "above_valence_edge_in_r2scan_ev": 1.0}, {"charges": "0/−1", "above_valence_edge_in_hse06_ev": 0.95, "below_conduction_edge_in_hse06_ev": 4.93, "above_valence_edge_in_r2scan_ev": 0.59}, {"charges": "−1/−2", "above_valence_edge_in_hse06_ev": 2.07, "below_conduction_edge_in_hse06_ev": 3.81, "above_valence_edge_in_r2scan_ev": 1.45, "notes_on_hse06": ["Here the spin changes on the atoms beside the Ni, and hardly on the Ni itself."]}, {"charges": "−2/−3", "above_valence_edge_in_hse06_ev": 4.98, "below_conduction_edge_in_hse06_ev": 0.9, "above_valence_edge_in_r2scan_ev": 4.17}, {"charges": "+1/−1", "above_valence_edge_in_hse06_ev": 1.58, "below_conduction_edge_in_hse06_ev": 4.3, "above_valence_edge_in_r2scan_ev": 0.8}], "vertical_levels": [{"from_charge": "+1", "to_charge": "0", "above_valence_edge_in_hse06_ev": 3.25, "below_conduction_edge_in_hse06_ev": 2.63}, {"from_charge": "0", "to_charge": "−1", "above_valence_edge_in_hse06_ev": 2.42, "below_conduction_edge_in_hse06_ev": 3.46}, {"from_charge": "−1", "to_charge": "−2", "above_valence_edge_in_hse06_ev": 4.04, "below_conduction_edge_in_hse06_ev": 1.84}, {"from_charge": "−2", "to_charge": "−1", "above_valence_edge_in_hse06_ev": 0.7, "below_conduction_edge_in_hse06_ev": 5.18}, {"from_charge": "−2", "to_charge": "−3", "above_valence_edge_in_hse06_ev": 6.87, "below_conduction_edge_in_hse06_ev": -0.99, "notes_on_hse06": ["Here it lies within the conduction band."]}, {"from_charge": "−3", "to_charge": "−2", "above_valence_edge_in_hse06_ev": 3.91, "below_conduction_edge_in_hse06_ev": 1.97}], "states_in_hse06": [{"charge": "+1", "unpaired_electrons": 3, "carriers": "on or beside the defect", "lowest_of_the_charges_tried_at_fermi_levels": "below 1.58 eV", "formation_energy_in_r2scan_ev": 9.39, "correction_included_in_hse06_ev": -0.19, "bonds_of_the_added_Ni": "O at 1.85, O at 1.93, O at 1.98, O at 2.03 Å", "new_bonds_between_anions": ["O22–O49 at 1.44 Å"], "atoms_with_most_spin": [{"atom": "Ni108", "spin": 1.82}, {"atom": "O36", "spin": 0.91, "from_the_added_atom_angstrom": 1.9, "bonds": "Ni at 1.85, Hf at 2.11 Å"}], "other_minima": [{"uncorrected_energy_over_this_in_hse06_ev": 1.23, "unpaired_electrons": 5, "carriers": "some trapped elsewhere in the film"}, {"uncorrected_energy_over_this_in_hse06_ev": 1.84, "unpaired_electrons": 3}, {"uncorrected_energy_over_this_in_hse06_ev": 2.11, "unpaired_electrons": 3}, {"uncorrected_energy_over_this_in_hse06_ev": 2.12, "unpaired_electrons": 5}], "unpaired_electrons_tried_in_either_method": [1, 3, 5], "starts": {"HSE06": 6, "r²SCAN": 32}, "largest_force_ev_per_angstrom": 0.029, "relaxed_positions_of_atoms_that_moved_over_0.15_angstrom": {"Hf3": [0.48, 6.12, 6.75], "Hf4": [2.56, 8.49, 6.26], "Hf5": [2.99, 6.49, 9.47], "Hf6": [1.03, 9.46, -0.12], "Hf7": [3.52, 2.91, 3.23], "Hf9": [3.62, 1.05, 0.28], "Hf11": [5.48, 7.02, 6.8], "Hf13": [1.68, 0.64, 8.98], "Hf14": [11.39, 4.25, 10.19], "Hf15": [1.52, 0.45, 5.66], "Hf16": [6.11, 5.0, 9.22], "Hf17": [9.53, 1.39, 6.66], "O18": [1.22, 11.31, 3.34], "O19": [2.28, 2.35, 4.9], "O20": [1.59, 9.17, 1.73], "O21": [9.37, 7.3, 6.88], "O22": [11.88, 0.86, 1.01], "O24": [3.13, 8.35, -0.57], "O25": [12.06, 2.52, 9.69], "O26": [6.96, 8.08, 6.31], "O27": [2.49, 6.76, 7.62], "O28": [1.11, 7.44, 10.06], "O29": [8.98, 8.74, 4.71], "O30": [7.38, 1.36, 6.79], "O31": [4.99, 6.62, 8.68], "O32": [0.65, 6.13, 1.65], "O33": [4.16, 7.17, 5.27], "O34": [7.51, 6.82, 1.93], "O35": [8.65, 8.15, 11.35], "O36": [-0.55, 2.61, 3.26], "O37": [7.96, 5.97, 4.47], "O41": [6.08, 10.82, 7.76], "O43": [4.84, 4.05, 7.58], "O44": [1.81, -0.75, 7.34], "O45": [10.25, 9.02, 8.87], "O46": [8.19, 2.24, 11.02], "O47": [0.59, 8.21, 6.95], "O48": [7.71, 4.31, 2.44], "O49": [1.86, 0.06, 11.13], "O50": [9.84, 5.77, 2.77], "O51": [3.68, 4.58, 4.91], "O52": [1.78, 9.32, 4.58], "O53": [8.45, -1.13, 2.71], "O54": [9.16, 0.35, 4.94], "O55": [3.94, 10.89, 9.22], "O56": [8.43, 10.0, 6.88], "O57": [7.12, 3.29, 8.83], "O58": [1.95, 4.71, 9.92], "O60": [4.37, 4.83, 10.26], "O61": [3.06, 6.29, 2.93], "O62": [3.23, 2.35, 10.32], "O63": [1.46, 4.31, 6.6], "O64": [11.26, 6.06, 8.9], "O65": [4.24, 10.28, 0.7], "O67": [10.59, 6.04, 11.47], "O68": [11.11, 9.57, 3.56], "O69": [12.34, 10.4, 9.43], "O70": [4.83, 1.96, 6.1], "O72": [11.19, 10.96, 7.03], "O73": [7.3, 5.97, 10.52], "O74": [1.57, 4.22, 3.28], "O75": [9.53, 3.99, 9.66], "O76": [5.52, 1.42, 0.22], "O77": [3.4, -0.17, 5.38], "O78": [6.37, 10.73, 5.12], "O79": [10.51, 9.5, 0.4], "O80": [6.63, 3.3, 4.61], "O81": [5.62, 8.03, 0.63], "O82": [5.15, 3.68, 2.47], "O83": [5.7, 9.09, 9.69], "O84": [4.63, 1.32, 3.63], "O85": [2.59, 1.87, 1.81], "O86": [7.84, 0.03, 0.49], "O87": [1.76, 6.62, 5.16], "O88": [11.27, 4.21, 0.96], "O89": [6.91, 5.46, 7.17], "Si91": [7.12, 10.91, 6.55], "Si92": [3.13, 3.88, 10.72], "Si93": [1.95, 5.37, 2.19], "Si94": [8.59, -1.22, 1.13], "Si95": [1.06, 9.7, 3.16], "Si96": [10.87, 5.66, 1.55], "Si97": [5.0, 9.9, 8.48], "Si98": [8.52, 8.51, 6.22], "Si99": [9.58, 9.99, 3.86], "Si100": [4.6, 8.99, -0.15], "Si101": [7.07, 7.33, 0.47], "Si102": [11.45, 9.83, 8.15], "Si105": [3.17, 6.08, 4.54], "Si106": [4.73, 0.65, 5.07], "Si107": [8.22, 5.74, 2.89], "Ni108": [0.61, 1.62, 2.19]}}, {"charge": "0", "unpaired_electrons": 2, "carriers": "on or beside the defect", "formation_energy_in_r2scan_ev": 10.4, "bonds_of_the_added_Ni": "O at 1.83, O at 1.86, O at 1.89, O at 1.98, O at 2.08 Å", "atoms_with_most_spin": [{"atom": "Ni108", "spin": 0.97}, {"atom": "O36", "spin": 0.92, "from_the_added_atom_angstrom": 1.8, "bonds": "Ni at 1.83, Hf at 2.21 Å"}, {"atom": "O18", "spin": 0.14, "from_the_added_atom_angstrom": 2.1, "bonds": "Si at 1.64, Ni at 2.08, Hf at 2.22 Å"}], "other_minima": [{"uncorrected_energy_over_this_in_hse06_ev": 0.03, "unpaired_electrons": 4}, {"uncorrected_energy_over_this_in_hse06_ev": 0.2, "unpaired_electrons": 4}], "unpaired_electrons_tried_in_either_method": [0, 2, 4], "starts": {"HSE06": 3, "r²SCAN": 27}, "largest_force_ev_per_angstrom": 0.036, "relaxed_positions_of_atoms_that_moved_over_0.15_angstrom": {"Hf4": [2.65, 8.42, 6.18], "Hf7": [3.47, 2.72, 3.35], "Hf11": [5.46, 6.89, 6.89], "Hf15": [1.36, 0.37, 5.77], "O18": [1.21, 11.23, 3.33], "O20": [1.45, 9.12, 1.71], "O22": [10.69, 0.49, 1.59], "O24": [3.46, 7.76, -0.37], "O26": [6.94, 7.98, 6.42], "O31": [4.87, 6.34, 8.72], "O32": [0.76, 6.09, 1.72], "O33": [4.26, 7.03, 5.28], "O36": [-0.11, 2.35, 2.96], "O40": [11.32, 2.23, 6.04], "O43": [4.81, 3.89, 7.57], "O44": [1.65, -0.97, 7.51], "O49": [1.74, 0.1, 11.52], "O50": [9.95, 5.52, 2.64], "O51": [3.71, 4.44, 4.94], "O52": [1.87, 9.24, 4.53], "O56": [8.39, 9.94, 7.0], "O61": [3.22, 6.16, 2.92], "O63": [1.43, 4.26, 6.52], "O67": [10.88, 6.15, 11.39], "O69": [12.33, 10.63, 9.57], "O70": [4.78, 1.9, 6.06], "O74": [1.68, 4.16, 3.28], "O77": [3.32, -0.32, 5.66], "O80": [6.66, 3.35, 4.59], "O82": [5.03, 3.56, 2.54], "O84": [4.47, 1.04, 3.68], "O86": [8.07, 0.27, 0.56], "O87": [1.84, 6.54, 5.07], "O88": [11.42, 4.25, 0.79], "Si93": [2.07, 5.3, 2.18], "Si94": [9.26, -0.33, 1.44], "Si95": [1.04, 9.6, 3.17], "Si96": [11.03, 5.66, 1.46], "Si98": [8.48, 8.48, 6.28], "Si105": [3.26, 5.95, 4.53], "Ni108": [0.69, 1.19, 1.8]}}, {"charge": "−1", "unpaired_electrons": 3, "carriers": "on or beside the defect", "lowest_of_the_charges_tried_at_fermi_levels": "above 1.58 eV and below 2.07 eV", "formation_energy_in_r2scan_ev": 10.99, "correction_included_in_hse06_ev": 0.4, "bonds_of_the_added_Ni": "O at 1.90, O at 2.06, O at 2.10, O at 2.11, O at 2.14 Å", "atoms_with_most_spin": [{"atom": "Ni108", "spin": 1.83}, {"atom": "O36", "spin": 0.92, "from_the_added_atom_angstrom": 1.9, "bonds": "Ni at 1.90, Hf at 2.10 Å"}], "other_minima": [{"uncorrected_energy_over_this_in_hse06_ev": 0.1, "unpaired_electrons": 1}], "unpaired_electrons_tried_in_either_method": [1, 3], "starts": {"HSE06": 2, "r²SCAN": 28}, "largest_force_ev_per_angstrom": 0.022, "relaxed_positions_of_atoms_that_moved_over_0.15_angstrom": {"Hf4": [2.65, 8.44, 6.16], "Hf7": [3.52, 2.69, 3.34], "Hf11": [5.47, 6.91, 6.89], "O18": [1.17, 11.27, 3.4], "O22": [10.53, 0.48, 1.56], "O26": [6.96, 8.01, 6.45], "O31": [4.86, 6.34, 8.69], "O32": [0.79, 6.09, 1.76], "O33": [4.27, 7.05, 5.28], "O36": [-0.26, 2.59, 3.05], "O43": [4.83, 3.87, 7.59], "O44": [1.62, -0.98, 7.5], "O48": [7.59, 4.43, 2.36], "O50": [9.97, 5.6, 2.65], "O51": [3.75, 4.45, 4.99], "O52": [1.89, 9.23, 4.49], "O56": [8.42, 9.95, 7.01], "O63": [1.47, 4.28, 6.57], "O67": [10.92, 6.18, 11.41], "O70": [4.8, 1.88, 6.09], "O74": [1.74, 4.15, 3.3], "O77": [3.33, -0.33, 5.68], "O80": [6.69, 3.31, 4.59], "O82": [5.07, 3.59, 2.57], "O84": [4.52, 1.01, 3.72], "O85": [2.6, 1.79, 1.89], "O87": [1.86, 6.53, 5.08], "O88": [11.42, 4.26, 0.82], "Si93": [2.1, 5.29, 2.19], "Si95": [1.03, 9.66, 3.17], "Si96": [11.06, 5.69, 1.48], "Si98": [8.5, 8.48, 6.31], "Si105": [3.28, 5.94, 4.55], "Ni108": [0.56, 1.29, 1.93]}}, {"charge": "−2", "unpaired_electrons": 2, "carriers": "on or beside the defect", "lowest_of_the_charges_tried_at_fermi_levels": "above 2.07 eV and below 4.98 eV", "formation_energy_in_r2scan_ev": 12.44, "correction_included_in_hse06_ev": 1.03, "bonds_of_the_added_Ni": "O at 1.91, O at 2.09, O at 2.10, O at 2.17, O at 2.27 Å", "atoms_with_most_spin": [{"atom": "Ni108", "spin": 1.79}], "other_minima": [{"uncorrected_energy_over_this_in_hse06_ev": 0.21, "unpaired_electrons": 2}], "unpaired_electrons_tried_in_either_method": [0, 2], "starts": {"HSE06": 2, "r²SCAN": 20}, "largest_force_ev_per_angstrom": 0.031, "relaxed_positions_of_atoms_that_moved_over_0.15_angstrom": {"O18": [1.08, 11.38, 3.4], "O52": [1.76, 9.42, 4.58], "O67": [11.1, 6.16, 11.44], "O88": [11.49, 4.18, 0.76], "Ni108": [0.43, 1.44, 1.93]}}, {"charge": "−3", "unpaired_electrons": 1, "carriers": "on or beside the defect", "lowest_of_the_charges_tried_at_fermi_levels": "above 4.98 eV", "formation_energy_in_r2scan_ev": 16.61, "correction_included_in_hse06_ev": 1.9, "bonds_of_the_added_Ni": "O at 1.90, O at 1.96, O at 2.15 Å", "atoms_with_most_spin": [{"atom": "Ni108", "spin": 0.97}], "other_minima": [{"uncorrected_energy_over_this_in_hse06_ev": 0.84, "unpaired_electrons": 3, "carriers": "some trapped elsewhere in the film"}], "unpaired_electrons_tried_in_either_method": [1, 3], "starts": {"HSE06": 2, "r²SCAN": 17}, "largest_force_ev_per_angstrom": 0.041, "relaxed_positions_of_atoms_that_moved_over_0.15_angstrom": {"Hf6": [0.62, 9.93, -0.03], "O18": [1.01, 11.45, 3.63], "O20": [1.37, 9.48, 1.76], "O34": [7.82, 6.89, 1.71], "O36": [-0.62, 3.08, 3.26], "O40": [11.41, 2.35, 6.32], "O46": [8.1, 2.32, 11.0], "O48": [7.52, 4.42, 2.34], "O49": [1.82, 0.09, 11.16], "O50": [9.88, 5.74, 2.62], "O52": [1.81, 9.38, 4.54], "O55": [3.92, 10.74, 9.16], "O65": [4.2, 10.02, 0.62], "O67": [11.14, 6.18, 11.46], "O70": [4.83, 1.92, 5.92], "O76": [5.46, 1.33, 0.13], "O85": [2.79, 1.74, 1.7], "O88": [11.27, 4.18, 0.89], "Si96": [11.07, 5.64, 1.57], "Ni108": [-0.81, 2.07, 1.66]}}]}